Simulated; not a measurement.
{"formula": "Rb3Cd2MnBr9", "space_group": "P-3m1", "property": "relaxed structure and formation energy", "method": {"name": "r²SCAN+U+rVV10 (U = 1.7 eV on Mn)", "program": "dft", "known_error": "On oxides and halides with a U in our tests, it missed measured formation enthalpies by 0.03 eV per atom and volumes by 2% on average. Its competing phases and elements may have used any of our builds. Put on one zero, their energies agreed within 0.13 meV per atom in nine of ten, but about one magnetic run in fifty ended in another state."}, "notes": ["A learned potential took the relaxation's first steps, and DFT finished it. No distortion of lower symmetry was looked for, except any that an order of spins or orbitals brings, so the crystal may be unstable against one.", "The hull is built from a list of measured and predicted phases of these elements, in the same method. Most of those were relaxed by a learned potential and then loosely by DFT, which in a few left the potential's cell as it was.", "The energies of the metals with a U, and of O₂, F₂ and Cl₂, each have a shift that is fitted to measured formation enthalpies.", "A label such as Rb1 counts that element's sites, in the structure's order.", "The formation energy is relative to bcc Rb, hcp Cd, Mn's fitted energy and solid Br₂.", "Our list of phases has no other structure of this formula, so none was compared.", "Its gap is called direct or indirect in the zone of the magnetic cell, which is twice as large as the crystal's primitive cell and folds its bands.", "In our tests on five chlorides and bromides, the gap in r²SCAN with a U was up to 1.5 eV too narrow.", "r²SCAN+U+rVV10 can choose the wrong magnetic order, or give one to a crystal that really has none."], "values": {"formation_energy_eV_per_atom": -1.462, "energy_above_hull_meV_per_atom": 42, "band_gap_eV": 1.58, "gap_is_direct": false, "least_direct_gap_eV": 1.87, "density_g_per_cm3": 4.38, "volume_Å3_per_atom": 31.75, "magnetic_order": "antiferromagnetic", "kind_of_order_is_decided_in_this_method": true, "net_moment_μB_per_formula_unit": 0.0, "dimensions_of_bonding": 3, "is_polar": false, "nearest_neighbours_Å": {"Mn–Br": 2.66, "Cd–Br": 2.73, "Rb–Br": 3.82}, "neighbours": {"Rb1": "12 Br (6 at 3.83 and 6 at 3.84 Å) [RbBr₁₂ cuboctahedron]", "Rb2": "12 Br (3 at 3.82 and 9 at 3.83 Å) [RbBr₁₂ cuboctahedron]", "Cd": "6 Br at 2.73 Å [CdBr₆ octahedron]", "Mn": "6 Br at 2.66 Å [MnBr₆ octahedron]", "Br1": "2 Cd at 2.73 Å (180° apart) and 4 Rb (2 at 3.82 and 2 at 3.83 Å)", "Br2": "1 Mn at 2.66 Å, 1 Cd at 2.73 Å (Mn–Br–Cd 180°) and 4 Rb (3 at 3.83 and 1 at 3.84 Å)"}, "lowest_mixture_of_other_formulas": [{"formula": "RbCdBr3", "space_group": "Pnma", "share_of_atoms": 0.667, "formation_energy_eV_per_atom": -1.463, "structure_is_from": "the Materials Project"}, {"formula": "RbMnBr3", "space_group": "Pnma", "share_of_atoms": 0.333, "formation_energy_eV_per_atom": -1.585, "structure_is_by_analogy": true}], "energy_above_that_mixture_meV_per_atom": 42}, "structure": {"cell": {"a": 7.658, "c": 9.379}, "sites": [["Rb", "1a", 0, 0, 0], ["Rb", "2d", "1/3", "2/3", 0.3323], ["Cd", "2d", "1/3", "2/3", 0.829], ["Mn", "1b", 0, 0, 0.5], ["Br", "3e", 0.5, 0, 0], ["Br", "6i", 0.164, 0.836, 0.6631]], "relaxed_in": "r²SCAN+U+rVV10 (U = 1.7 eV on Mn)", "before_relaxation": {"source": "a calculated one from the Alexandria database", "space_group": "P-3m1", "cell": {"a": 7.792, "c": 9.541}, "sites": [["Rb", "1a", 0, 0, 0], ["Rb", "2d", "1/3", "2/3", 0.3321], ["Cd", "2d", "1/3", "2/3", 0.8272], ["Mn", "1b", 0, 0, 0.5], ["Br", "3e", 0.5, 0, 0], ["Br", "6i", 0.1626, 0.8374, 0.6612]]}}, "notes_on_the_results": {"notes": ["Through its 6 Br, Cd shares corners with 3 Cd (Cd–Br–Cd 180°) and 3 Mn. Through its 6 Br, Mn shares corners with 6 Cd. That count leaves out Rb.", "Occupations of the d shells' natural orbitals, out of 1 for each spin, with U = 1.7 eV on Mn: Mn, majority 1.00 × 3, 0.99 × 2 and minority 0.10 × 2, 0.03 × 3."]}, "run_times": {"relaxation_and_ground_state": ["The learned potential PET-OMat, first guess at the structure, which DFT may not use (15 atoms): 7 s on 4 vCPUs (AMD EPYC).", "r²SCAN+U+rVV10 single point, 5 runs (spin-polarised): from 17 s (15 atoms, 18 k-points, light settings) to 29 s (30 atoms, 9 k-points, light settings) on 4 vCPUs (Intel Xeon), summing to 1.9 min.", "r²SCAN+U+rVV10 single point, 5 runs (spin-polarised): from 11 s (15 atoms, 100 k-points) to 27 s (30 atoms, 72 k-points) on 16 vCPUs (Intel Xeon), summing to 76 s.", "r²SCAN+U+rVV10 relaxation (15 atoms, 18 k-points, spin-polarised, 6 steps): 14 s on 16 vCPUs (Intel Xeon).", "r²SCAN+U+rVV10 single point with band energies, 2 runs (30 atoms, 72 k-points, spin-polarised): 72 s (bands at 18 k-points) and 1.9 min (bands at 50 k-points) on 16 vCPUs (Intel Xeon).", "Together these used 82 vCPU-minutes."]}}